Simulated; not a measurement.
{"formula": "HfTiN2", "space_group": "I4_1/amd", "property": "Bader charges", "method": {"name": "r²SCAN, with Bader's analysis of the density", "program": "our DFT code", "known_error": "In our tests on over 100 crystals, our DFT code's and VASP's mean charges of an element differed by 0.01 e in the median, and by about 0.3 e at most, in perchlorates, where our DFT code's match a calculation with all the electrons."}, "notes": ["A Bader charge is not an oxidation state: in a salt it's usually smaller, and in an alloy it also counts how the atoms share the space.", "Our own script averages the atoms' charges, and gives any maximum of the density on a bond between two like atoms of a non-metal or metalloid to those atoms.", "Electrons between the atoms, as in an electride, count as an atom's unless the density has a maximum there.", "The values leave out spin–orbit coupling."], "structure": {"origin_choice": 2, "cell": {"a": 4.407, "c": 8.779}, "sites": [["Hf", "4a", 0, 0.75, 0.125], ["Ti", "4b", 0, 0.25, 0.375], ["N", "8e", 0, 0.25, 0.1267]], "relaxed_in": "r²SCAN", "starting_structure": "a calculated one from the Alexandria database"}, "values": {"mean_charges_e": {"Hf": 2.15, "Ti": 1.74, "N": -1.94}, "mean_basin_volumes_Å3": {"Hf": 10.4, "Ti": 8.4, "N": 11.9}}, "ground_state": {"method": "r²SCAN", "program": "our DFT code", "energy_above_hull_meV_per_atom": 39, "magnetic_order": "none"}, "run_times": {"this_property": ["Our DFT code, r²SCAN single point with Bader charges (8 atoms, 1,024 k-points): 21 s on 4 vCPUs (AMD EPYC)."]}}